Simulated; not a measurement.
{"formula": "IrPt3Sb8", "space_group": "R-3", "property": "Mössbauer parameters", "of": {"nucleus": "121Sb"}, "method": {"name": "r²SCAN", "program": "dft", "known_error": "In our tests its isomer shifts missed 16 measured ones by 0.5 mm/s on average, and its quadrupole couplings missed 83 measured ones of various elements, three of them Sb's, by 10% in the median."}, "notes": ["The parameters are for atoms at rest. Velocities are for the γ ray of 37.13 keV. The coupling is eQVzz, for the ground level's tabulated quadrupole moment Q of −543 mb (Stone, IAEA, INDC(NDS)-0833, 2021). A site's number counts its element's sites in the structure's order.", "The isomer shift is against InSb, from the density at the nucleus by a straight line that is fitted to the measured shifts of 16 sites. In our tests that line put InSb itself at +0.47 mm/s, and not at zero. How well it ranks similar crystals hasn't been tested.", "Spin–orbit coupling is left out, which can move the gradients at and beside Ir, Pt and Sb. In our tests it moved some heavy elements' by next to nothing, and Bi's in Bi₂Se₃ by over half."], "structure": {"cell": {"a": 9.166, "c": 11.264}, "sites": [["Ir", "3a", 0, 0, 0], ["Pt", "9e", 0.5, 0, 0], ["Sb", "6c", 0, 0, 0.3753], ["Sb", "18f", 0.0006, 0.2463, 0.8763]], "relaxed_in": "r²SCAN", "starting_structure": "a guess, made by putting other elements into another crystal's structure, and relaxing or resizing it with learned potentials"}, "values": {"sites": {"Sb1": {"isomer_shift_mm_per_s": -0.33, "quadrupole_coupling_mm_per_s": -2.22, "Vzz_1e21_V_per_m2": 5.06, "asymmetry": 0, "Vzz_axis": "along c (towards a neighbouring Sb)"}, "Sb2": {"isomer_shift_mm_per_s": -0.2, "quadrupole_coupling_mm_per_s": 4.46, "Vzz_1e21_V_per_m2": -10.2, "asymmetry": 0.3, "Vzz_axis": "towards a neighbouring Ir"}}, "mean_isomer_shift_mm_per_s": -0.23}, "ground_state": {"method": "r²SCAN", "program": "dft", "energy_above_hull_meV_per_atom": 20, "magnetic_order": "none"}, "notes_on_the_results": {"notes": ["By Löwdin's projections, Sb1's valence shell holds 1.70 s and 3.27 p electrons, of which the p orbital along the axis of Vzz holds 1.00 electrons, and the two across it 1.14 each on average; Sb2's valence shell holds 1.70 s and 3.28 p electrons, of which the p orbital along the axis of Vzz holds 1.15 electrons, and the two across it 1.06 each on average. These counts move charge from anions to cations, so they compare only between sites with like neighbours, and to about 0.03 electron. In our tests an imbalance of under 0.2 electron followed the gradient poorly. In a few test crystals an s electron was worth about −19 mm/s of shift, and a p electron +1."]}, "run_times": {"this_property": ["r²SCAN single point with electric field gradients, 2 runs (12 atoms): 11 s (432 k-points) and 16 s (686 k-points) on 16 vCPUs (AMD EPYC).", "r²SCAN single point (12 atoms, 432 k-points): 21 s on 16 vCPUs (AMD EPYC).", "Together these used 13 vCPU-minutes."]}}